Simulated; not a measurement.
{"formula": "Dy2S3", "space_group": "Pnma", "property": "the gap and the moments in HISS, a hybrid with two range separations", "method": {"name": "a middle-range hybrid, starting from the crystal as relaxed in r²SCAN", "program": "dft", "run_in": "HISS", "in_general": "HISS has exact exchange only at middle range (Lucero et al., 2012). Spin–orbit coupling and zero-point motion are left out. Allowing for those, in our tests it usually beat HSE06 in main-group semiconductors above 1.5 eV (tetrahedral ones mostly within 0.3), copper and silver halides, and wide-gap ionic crystals, though there it stays too narrow. Narrower gaps were too wide, and transition-metal oxides' by up to 3 eV. The DFT code gives the levels and the moments, and our own scripts find the band edges among them.", "caveats": ["The 4f electrons of Dy are held in the core, so these bands lack their levels, some of which may really lie inside a gap.", "The authors of HISS fitted its three parameters partly to the band gaps of a small set of solids, and this crystal may have been among them.", "Our PAW files hold the 4f electrons of Dy in the core, as those of a trivalent ion, so its 4f moments and levels are left out unless a method treats that shell by name."]}, "notes": ["The DFT code calculated the crystal as relaxed in r²SCAN, with no atom moved, in HISS, which has exact exchange only at middle range, on PBE: at most 36%, where two electrons are 0.8 Å apart, and none where they meet or are far apart.", "The 4f electrons of Dy are held in the core, so these bands lack their levels, some of which may really lie inside a gap."], "structure": {"cell": {"a": 7.303, "b": 3.876, "c": 15.158}, "sites": [["Dy", "4c", 0.1392, 0.25, 0.2049], ["Dy", "4c", 0.2661, 0.25, 0.9575], ["S", "4c", 0.0105, 0.25, 0.3927], ["S", "4c", 0.1521, 0.25, 0.7816], ["S", "4c", 0.377, 0.25, 0.5679]], "relaxed_in": "r²SCAN", "starting_structure": "a measured one from the Crystallography Open Database"}, "values": {"band_gap_by_HISS_in_eV": 1.86, "excess_of_the_least_direct_gap_over_the_band_gap_by_HISS_in_eV": 0.03}, "notes_on_the_results": {"notes": ["Band gap (HISS): 1.86 eV, indirect, from a point near k = (0.4, 0, 0) to Γ. The least direct gap is 1.90 eV, at Γ. r²SCAN's own gap is 1.03 eV, and its least direct gap is 1.07 eV. Here k is in the reciprocal axes of the conventional cell."]}, "run_times": {"this_calculation": ["HISS single point with band energies (20 atoms, 32 k-points, bands at 4 k-points): 2.3 min on 32 vCPUs (AMD EPYC)."]}}